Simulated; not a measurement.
{"formula": "Y3Ga4Ge2", "space_group": "C2/m", "property": "relaxed structure and formation energy", "method": {"name": "r²SCAN", "program": "dft", "known_error": "On alloys and other crystals with few anions or none in our tests, it missed measured formation enthalpies by 0.05 eV per atom and volumes by 1.5% on average. Its competing phases and elements may have used any of our builds. Put on one zero, their energies agreed within 0.13 meV per atom in nine of ten, but about one magnetic run in fifty ended in another state."}, "notes": ["A learned potential took the relaxation's first steps, and DFT finished it. No distortion of lower symmetry was looked for, except any that an order of spins or orbitals brings, so the crystal may be unstable against one.", "The hull is built from a list of measured and predicted phases of these elements, in the same method. Most of those were relaxed by a learned potential and then loosely by DFT, which in a few left the potential's cell as it was.", "In our tests the cohesive energies of 22 transition metals missed by 0.4 eV per atom on average, and a compound carries its elements' errors in proportion.", "The states at the Fermi level are averaged over about 0.1 eV.", "A label such as Y1 counts that element's sites, in the structure's order.", "The formation energy is relative to hcp Y (ferromagnetic in r²SCAN, unlike the real metal; the moments lower that metal by about 40 meV per Y atom), α-Ga and diamond Ge.", "Our list of phases has no other structure of this formula, so none was compared."], "structure": {"cell": {"a": 11.056, "b": 4.132, "c": 8.299, "beta": 99.7}, "sites": [["Y", "2a", 0, 0, 0], ["Y", "4i", 0.333, 0, 0.3325], ["Ga", "4i", 0.0298, 0, 0.3659], ["Ga", "4i", 0.2965, 0, 0.9662], ["Ge", "4i", 0.3687, 0, 0.7023]], "relaxed_in": "r²SCAN", "before_relaxation": {"source": "a calculated one from the Alexandria database", "space_group": "C2/m", "cell": {"a": 11.057, "b": 4.185, "c": 8.354, "beta": 100.49}, "sites": [["Y", "2a", 0, 0, 0], ["Y", "4i", 0.3321, 0, 0.3328], ["Ga", "4i", 0.0268, 0, 0.3631], ["Ga", "4i", 0.299, 0, 0.9686], ["Ge", "4i", 0.3673, 0, 0.7005]]}}, "values": {"formation_energy_eV_per_atom": -0.75, "energy_above_hull_meV_per_atom": 1, "cohesive_energy_eV_per_atom": 4.25, "band_gap_eV": 0.0, "states_at_fermi_level_per_eV_per_atom": 0.26, "unenhanced_sommerfeld_coefficient_mJ_per_K2_per_mol_of_atoms": 0.62, "density_g_per_cm3": 6.14, "volume_Å3_per_atom": 20.76, "magnetic_order": "none", "dimensions_of_bonding": 3, "is_polar": false, "nearest_neighbours_Å": {"Ga–Ga": 2.42, "Ga–Ge": 2.45, "Y–Ga": 2.98}, "neighbours": {"Y1": "8 Ga (2 at 3.00, 4 at 3.03 and 2 at 3.34 Å) and 4 Ge at 3.36 Å", "Y2": "8 Ga at 2.98 to 3.41 Å and 4 Ge (2 at 3.02, 1 at 3.03 and 1 at 3.36 Å)", "Ga1": "1 Ga at 2.43 Å, 2 Ge at 2.46 Å and 6 Y (3 at 2.98 to 3.00 and 3 at 3.40 to 3.41 Å)", "Ga2": "2 Ga at 2.42 Å, 1 Ge at 2.45 Å and 6 Y at 3.00 to 3.36 Å", "Ge": "3 Ga (1 at 2.45 and 2 at 2.46 Å) and 6 Y (2 at 3.02, 1 at 3.03 and 3 at 3.36 Å)"}, "lowest_mixture_of_other_formulas": [{"formula": "Y2Ga3Ge", "space_group": "Pmm2", "share_of_atoms": 0.833, "formation_energy_eV_per_atom": -0.758, "structure_is_from": "Alexandria"}, {"formula": "Y4Ga2Ge5", "space_group": "P2/m", "share_of_atoms": 0.153, "formation_energy_eV_per_atom": -0.778, "structure_is_from": "Alexandria"}, {"formula": "Ge", "share_of_atoms": 0.014}], "energy_above_that_mixture_meV_per_atom": 1}, "notes_on_the_results": {"notes": ["The relaxed crystal is itself among the listed phases, one from Alexandria.", "No lower state came from starting with parallel spins."]}, "run_times": {"relaxation_and_ground_state": ["The learned potential PET-MAD, first guess at the structure, which DFT may not use (9 atoms): 12 s on 4 vCPUs (AMD EPYC).", "r²SCAN single point, 2 runs (9 atoms): 12 s (48 k-points, spin-polarised) and 12 s (200 k-points, light settings) on 4 vCPUs (AMD EPYC).", "r²SCAN single point, 3 runs (9 atoms): from 8 s (200 k-points, spin-polarised, light settings) to 9 s (480 k-points) on 16 vCPUs (AMD EPYC), summing to 25 s.", "r²SCAN relaxation, 2 runs (9 atoms): 15 s (200 k-points, 7 steps) and 18 s (480 k-points, 5 steps) on 16 vCPUs (AMD EPYC).", "r²SCAN single point with band energies (9 atoms, 240 k-points, bands at 353 k-points): 15 s on 16 vCPUs (AMD EPYC).", "Together these used 22 vCPU-minutes."]}}